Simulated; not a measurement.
{"material": "PtZn on ZnO(10-10)", "family": "contacts to zinc oxide and gallium oxide", "design": {"semiconductor": "ZnO", "face": "(10-10)", "contact": "PtZn"}, "name": "PtZn on ZnO(10-10)", "semiconductor": "ZnO", "semiconductor_face": "(10-10)", "contact": "PtZn", "contact_structure": "relaxed from COD 1522602", "contact_space_group": "P4/mmm", "spin": "none, so any magnetic order is left out", "terminating_element": null, "segregated_element": null, "method": "Periodic cells of alternating semiconductor and contact, each with two interfaces and its own orientation of the contact, which takes the strain. The learned potential PET-MAD chose each cell's endings and arrangement. Our DFT code then relaxed all but the semiconductor's middle in r²SCAN (PAW, 480 eV). A barrier joins r²SCAN's Fermi level to the bulk's HSE06 band edges through the electrostatic potential in that middle, with spin–orbit coupling in the valence edge. It and the interface energy are means of the cell's two interfaces. The interface energy is against the bulk semiconductor and the strained contact, whose strain energy is the learned potential's, at the chemical potentials given, which are in the middle of any range that is left free, and against the pure element for any added atoms. That with no reservoir has each cell at the potentials that favour it least, of those that the two crystals allow. A relaxation has settled once its forces are under 0.12 eV/Å and the next step promises under 0.03 eV, or once they are under 0.35 eV/Å and two steps have gained under 0.03 eV.", "check_against_measurements": {"summary": "This method failed its comparison with measurements on such contacts. Against published electron barriers of 28 contacts on ZnO and β-Ga₂O₃, it was 0.57 eV off (root mean square), and 0.28 eV too low on average. The difference between two contacts was 0.75 eV off, which is worse than the 0.25 eV of predicting none, as it makes barriers vary with the metal far more than measured ones do. Compounds and interface energies are unchecked. That comparison came before the search was made to favour stoichiometric faces, and a rerun of most of its cases was still worse than predicting none. The calculated gaps of ZnO and β-Ga₂O₃ are only 2.50 and 4.19 eV, against a measured 3.35 (as quoted in Allen's thesis, University of Canterbury, 2008) and 4.88 (as quoted by Mock et al., Physical Review B 96, 245205, 2017), so hole barriers are probably too low. So these values are this method's, and aren't known to be a real contact's.", "properties": {}}, "notes": ["every interface is clean and at 0 K; the search lets the outer 3 to 4 Å of each crystal mix, which for a reactive metal can take up most or all of the contact, as that may be only 11 Å thick", "the search is short and can miss the lowest arrangement, and the barriers have no image lowering or band bending", "the k-mesh is shifted to leave out the zone's centre, so states at a band's very edge aren't sampled; a negative barrier means that the Fermi level lies in the band, and its size is rough", "VASP supplied the band edges' small steps from the k-mesh to the true extrema, and the spin–orbit shift", "in choosing the cells, any more or less O than a stoichiometric face has was priced at whichever end of the semiconductor's range of chemical potentials favours it least"], "caution": "Some of these results are doubtful; see the notes after them.", "electron_barrier_eV": 0.17, "hole_barrier_eV": 2.33, "hse06_band_gap_eV": 2.5, "interface_energy_J_per_m2": 1.46, "interface_energy_with_no_reservoir_J_per_m2": 1.9, "values_are": "means over the cells", "cells_without_a_result": 0, "barrier_standard_error_eV": 0.16, "barrier_standard_error_is": "from the 0.27 eV by which such a contact's cells usually scatter", "chemical_potentials_against_the_elements_eV": {"Zn": -0.63, "O": -2.64, "Pt": -0.63}, "cells": [{"contact_face": "(100)", "contact_strains_percent": [1.4, -3.7], "area_angstrom2": 67.7, "formula": "O64Pt28Zn99", "electron_barrier_eV": 0.07, "hole_barrier_eV": 2.43, "interface_energy_J_per_m2": 1.34, "k_mesh": [4, 4, 1], "largest_force_eV_per_angstrom": 0.065, "relaxation_settled": true, "thickest_mixed_layer_angstrom": 0.0, "contact_atoms": 63, "contact_atoms_over_3.6_angstrom_from_the_semiconductors": 41, "structure_from_the_learned_potential": {"lattice_angstrom": [[-6.478, 0.0, 0.0], [-3.239, -10.451, 0.0], [-0.459, -1.858, 35.835]], "species": ["Zn", "Zn", "Zn", "Zn", "Zn", "Zn", "Zn", "Pt", "Pt", "Pt", "Pt", "Pt", "Pt", "Pt", "Zn", "Zn", "Zn", "Zn", "Zn", "Zn", "Zn", "Zn", "Zn", "O", "O", "Zn", "O", "O", "Zn", "O", "O", "O", "Zn", "Zn", "O", "Zn", "Zn", "O", "O", "Zn", "Zn", "Zn", "Zn", "O", "O", "O", "O", "O", "O", "Zn", "Zn", "Zn", "Zn", "Zn", "O", "Zn", "O", "Zn", "O", "Zn", "O", "Zn", "O", "Zn", "O", "Zn", "O", "Zn", "O", "Zn", "O", "Zn", "O", "Zn", "O", "Zn", "O", "Zn", "O", "Zn", "O", "Zn", "O", "Zn", "O", "Zn", "O", "Zn", "O", "Zn", "O", "Zn", "O", "Zn", "O", "Zn", "O", "Zn", "O", "Zn", "O", "Zn", "O", "Zn", "O", "Zn", "O", "Zn", "O", "Zn", "O", "Zn", "O", "Zn", "O", "Zn", "O", "Zn", "Zn", "Zn", "Zn", "O", "O", "O", "O", "O", "O", "Zn", "Zn", "Zn", "Zn", "O", "O", "Zn", "Zn", "O", "Zn", "Zn", "O", "O", "O", "Zn", "O", "O", "Zn", "O", "O", "Zn", "Zn", "Zn", "Zn", "Zn", "Zn", "Zn", "Zn", "Zn", "Pt", "Pt", "Pt", "Pt", "Pt", "Pt", "Pt", "Zn", "Zn", "Zn", "Zn", "Zn", "Zn", "Zn", "Pt", "Pt", "Pt", "Pt", "Pt", "Pt", "Pt", "Zn", "Zn", "Zn", "Zn", "Zn", "Zn", "Zn", "Pt", "Pt", "Pt", "Pt", "Pt", "Pt", "Pt"], "cartesian_positions_angstrom": [[-2.886, -0.377, -15.071], [-3.813, -9.35, -15.05], [-5.19, -1.878, -15.04], [-7.989, -7.812, -15.027], [-3.352, -4.874, -15.022], [-7.511, -3.409, -15.006], [-5.698, -6.302, -14.984], [-3.127, -2.619, -13.662], [-5.956, -8.541, -13.634], [-3.547, -7.123, -13.635], [-0.745, -1.183, -13.616], [-5.498, -4.098, -13.428], [-8.223, -10.089, -13.352], [-7.728, -5.566, -13.216], [-2.818, -0.393, -12.373], [-3.924, -9.31, -12.295], [-3.424, -4.813, -12.29], [-5.132, -1.979, -12.133], [-5.534, -6.554, -12.116], [-8.035, -7.871, -12.092], [-1.203, -3.138, -12.017], [-8.026, -5.351, -10.434], [-8.079, -10.383, -10.384], [-1.561, -2.132, -10.271], [-4.956, -7.112, -10.228], [-1.569, -0.159, -10.2], [-8.102, -7.321, -10.201], [-4.87, -1.939, -10.181], [-4.859, -5.157, -10.037], [-3.147, -4.63, -9.378], [-3.23, -9.832, -9.373], [-6.447, -9.891, -9.362], [-3.325, -7.832, -9.366], [-3.221, -2.632, -9.353], [-6.538, -4.619, -9.316], [-6.47, -7.914, -9.276], [-6.448, -2.64, -9.242], [-3.26, -7.227, -7.492], [-3.23, -2.014, -7.487], [-6.466, -0.002, -7.453], [-3.246, -0.036, -7.449], [-3.213, -5.253, -7.45], [-6.499, -5.265, -7.419], [-6.488, -7.235, -7.445], [-6.473, -1.978, -7.424], [-4.851, -4.61, -6.569], [-4.859, -9.835, -6.556], [-8.092, -9.829, -6.545], [-1.624, -4.6, -6.526], [-8.122, -7.85, -6.53], [-1.624, -2.619, -6.513], [-4.841, -2.626, -6.519], [-4.862, -7.853, -6.516], [-1.62, -5.228, -4.642], [-8.1, -7.206, -4.679], [-4.857, -5.217, -4.664], [-4.858, -7.198, -4.674], [-8.097, -10.448, -4.654], [-4.856, -1.977, -4.674], [-4.858, -10.445, -4.659], [-1.621, -1.972, -4.668], [-3.239, -7.831, -3.74], [-3.239, -9.811, -3.74], [-6.478, -7.831, -3.74], [-6.478, -9.811, -3.74], [-6.478, -2.605, -3.74], [-6.478, -4.585, -3.74], [-3.239, -2.605, -3.74], [-3.239, -4.585, -3.74], [-6.478, -5.218, -1.87], [-6.478, -7.198, -1.87], [-3.239, -5.218, -1.87], [-3.239, -7.198, -1.87], [-6.478, -10.444, -1.87], [-3.239, -1.973, -1.87], [-3.239, -10.444, -1.87], [-6.478, -1.973, -1.87], [-8.097, -7.831, -0.935], [-8.097, -9.811, -0.935], [-4.858, -7.831, -0.935], [-4.858, -9.811, -0.935], [-4.858, -2.605, -0.935], [-4.858, -4.585, -0.935], [-1.619, -2.605, -0.935], [-1.619, -4.585, -0.935], [-4.858, -5.218, 0.935], [-4.858, -7.198, 0.935], [-1.619, -5.218, 0.935], [-8.097, -7.198, 0.935], [-4.858, -10.444, 0.935], [-1.619, -1.973, 0.935], [-8.097, -10.444, 0.935], [-4.858, -1.973, 0.935], [-6.478, -7.831, 1.87], [-6.478, -9.811, 1.87], [-3.239, -7.831, 1.87], [-3.239, -9.811, 1.87], [-3.239, -2.605, 1.87], [-3.239, -4.585, 1.87], [-6.478, -2.605, 1.87], [-6.478, -4.585, 1.87], [-3.239, -5.218, 3.74], [-3.239, -7.198, 3.74], [-6.478, -5.218, 3.74], [-6.478, -7.198, 3.74], [-3.239, -10.444, 3.74], [-6.478, -1.973, 3.74], [-6.478, -10.444, 3.74], [-3.239, -1.973, 3.74], [-4.858, -7.83, 4.661], [-4.86, -9.809, 4.667], [-8.097, -7.833, 4.655], [-8.095, -9.814, 4.673], [-1.62, -2.614, 4.643], [-1.623, -4.591, 4.678], [-4.856, -2.603, 4.665], [-4.858, -4.583, 4.672], [-4.86, -5.236, 6.515], [-4.84, -0.009, 6.518], [-1.623, -0.002, 6.512], [-1.644, -5.233, 6.53], [-1.621, -1.982, 6.526], [-8.088, -7.212, 6.546], [-4.856, -7.218, 6.556], [-4.847, -1.993, 6.569], [-3.234, -9.81, 7.422], [-6.486, -4.616, 7.443], [-6.496, -2.647, 7.42], [-3.209, -2.634, 7.451], [-6.481, -7.869, 7.452], [-3.224, -7.833, 7.453], [-6.468, -9.846, 7.484], [-3.258, -4.609, 7.491], [-6.444, -0.021, 9.24], [-6.467, -5.293, 9.274], [-6.534, -2.0, 9.315], [-3.219, -0.015, 9.348], [-3.321, -5.211, 9.364], [-6.439, -7.272, 9.365], [-3.225, -7.21, 9.373], [-3.14, -2.012, 9.381], [-4.854, -2.538, 10.03], [-8.106, -9.769, 10.175], [-1.62, -4.7, 10.197], [-4.8, -7.993, 10.197], [-4.953, -4.492, 10.225], [-4.798, -9.966, 10.265], [-8.074, -7.761, 10.383], [-1.54, -2.728, 10.44], [-1.197, -0.514, 12.014], [-8.024, -5.245, 12.09], [-5.53, -3.932, 12.112], [-8.364, -9.805, 12.128], [-3.416, -2.187, 12.285], [-3.916, -6.68, 12.289], [-6.052, -8.219, 12.37], [-1.244, -2.938, 13.221], [-8.217, -7.464, 13.345], [-5.489, -1.473, 13.421], [-3.976, -9.005, 13.608], [-3.537, -4.496, 13.628], [-5.946, -5.918, 13.636], [-3.119, 0.009, 13.66], [-5.688, -3.678, 14.977], [-1.024, -0.786, 15.001], [-3.351, -2.241, 15.017], [-7.982, -5.202, 15.02], [-8.423, -9.713, 15.036], [-3.809, -6.723, 15.045], [-6.127, -8.199, 15.067], [-3.11, -0.01, 16.512], [-5.434, -1.496, 16.456], [-1.269, -2.983, 16.412], [-5.905, -5.952, 16.496], [-3.593, -4.462, 16.482], [-8.212, -7.462, 16.427], [-4.04, -8.966, 16.478], [-6.139, -8.193, 17.922], [-8.442, -9.7, 17.918], [-1.027, -0.758, 17.918], [-5.664, -3.719, 17.912], [-3.352, -2.236, 17.917], [-7.977, -5.233, 17.907], [-3.816, -6.722, 17.91], [-3.128, 0.02, 19.355], [-5.434, -1.487, 19.411], [-1.261, -2.997, 19.325], [-5.9, -5.971, 19.396], [-3.572, -4.497, 19.326], [-8.214, -7.457, 19.392], [-4.057, -8.946, 19.334]]}, "structure_relaxed_in_r2scan": {"lattice_angstrom": [[-6.478, 0.0, 0.0], [-3.239, -10.451, 0.0], [-0.461, -1.86, 35.796]], "species": ["Zn", "Zn", "Zn", "Zn", "Zn", "Zn", "Zn", "Pt", "Pt", "Pt", "Pt", "Pt", "Pt", "Pt", "Zn", "Zn", "Zn", "Zn", "Zn", "Zn", "Zn", "Zn", "Zn", "O", "O", "Zn", "O", "O", "Zn", "O", "O", "O", "Zn", "Zn", "O", "Zn", "Zn", "O", "O", "Zn", "Zn", "Zn", "Zn", "O", "O", "O", "O", "O", "O", "Zn", "Zn", "Zn", "Zn", "Zn", "O", "Zn", "O", "Zn", "O", "Zn", "O", "Zn", "O", "Zn", "O", "Zn", "O", "Zn", "O", "Zn", "O", "Zn", "O", "Zn", "O", "Zn", "O", "Zn", "O", "Zn", "O", "Zn", "O", "Zn", "O", "Zn", "O", "Zn", "O", "Zn", "O", "Zn", "O", "Zn", "O", "Zn", "O", "Zn", "O", "Zn", "O", "Zn", "O", "Zn", "O", "Zn", "O", "Zn", "O", "Zn", "O", "Zn", "O", "Zn", "O", "Zn", "O", "Zn", "Zn", "Zn", "Zn", "O", "O", "O", "O", "O", "O", "Zn", "Zn", "Zn", "Zn", "O", "O", "Zn", "Zn", "O", "Zn", "Zn", "O", "O", "O", "Zn", "O", "O", "Zn", "O", "O", "Zn", "Zn", "Zn", "Zn", "Zn", "Zn", "Zn", "Zn", "Zn", "Pt", "Pt", "Pt", "Pt", "Pt", "Pt", "Pt", "Zn", "Zn", "Zn", "Zn", "Zn", "Zn", "Zn", "Pt", "Pt", "Pt", "Pt", "Pt", "Pt", "Pt", "Zn", "Zn", "Zn", "Zn", "Zn", "Zn", "Zn", "Pt", "Pt", "Pt", "Pt", "Pt", "Pt", "Pt"], "cartesian_positions_angstrom": [[-2.881, -0.364, -15.048], [-3.817, -9.351, -15.024], [-5.185, -1.871, -15.015], [-7.992, -7.816, -14.995], [-3.353, -4.871, -15.004], [-7.519, -3.414, -14.984], [-5.693, -6.293, -14.949], [-3.124, -2.607, -13.666], [-5.963, -8.529, -13.619], [-3.55, -7.123, -13.631], [-0.73, -1.192, -13.614], [-5.5, -4.086, -13.428], [-8.221, -10.085, -13.316], [-7.72, -5.565, -13.196], [-2.798, -0.39, -12.387], [-3.93, -9.303, -12.304], [-3.423, -4.802, -12.31], [-5.1, -1.982, -12.127], [-5.514, -6.562, -12.11], [-8.044, -7.848, -12.088], [-1.217, -3.118, -12.019], [-8.022, -5.334, -10.473], [-8.088, -10.348, -10.457], [-1.556, -2.114, -10.241], [-4.965, -7.073, -10.181], [-1.57, -0.134, -10.228], [-8.107, -7.3, -10.173], [-4.872, -1.907, -10.156], [-4.855, -5.104, -10.119], [-3.147, -4.617, -9.368], [-3.226, -9.819, -9.372], [-6.461, -9.881, -9.365], [-3.335, -7.816, -9.384], [-3.224, -2.622, -9.374], [-6.532, -4.606, -9.319], [-6.476, -7.905, -9.283], [-6.443, -2.627, -9.245], [-3.261, -7.226, -7.48], [-3.23, -2.01, -7.477], [-6.464, 0.005, -7.484], [-3.251, -0.034, -7.481], [-3.212, -5.249, -7.481], [-6.497, -5.263, -7.454], [-6.492, -7.232, -7.427], [-6.472, -1.971, -7.407], [-4.851, -4.61, -6.565], [-4.861, -9.835, -6.557], [-8.092, -9.83, -6.542], [-1.622, -4.602, -6.525], [-8.126, -7.85, -6.538], [-1.625, -2.621, -6.523], [-4.84, -2.628, -6.528], [-4.863, -7.853, -6.526], [-1.62, -5.229, -4.659], [-8.1, -7.207, -4.669], [-4.857, -5.218, -4.68], [-4.858, -7.199, -4.664], [-8.097, -10.449, -4.669], [-4.855, -1.979, -4.666], [-4.858, -10.445, -4.678], [-1.621, -1.973, -4.66], [-3.239, -7.831, -3.74], [-3.239, -9.811, -3.74], [-6.478, -7.831, -3.74], [-6.478, -9.811, -3.74], [-6.478, -2.605, -3.74], [-6.478, -4.585, -3.74], [-3.239, -2.605, -3.74], [-3.239, -4.585, -3.74], [-6.478, -5.218, -1.87], [-6.478, -7.198, -1.87], [-3.239, -5.218, -1.87], [-3.239, -7.198, -1.87], [-6.478, -10.444, -1.87], [-3.239, -1.973, -1.87], [-3.239, -10.444, -1.87], [-6.478, -1.973, -1.87], [-8.097, -7.831, -0.935], [-8.097, -9.811, -0.935], [-4.858, -7.831, -0.935], [-4.858, -9.811, -0.935], [-4.858, -2.605, -0.935], [-4.858, -4.585, -0.935], [-1.619, -2.605, -0.935], [-1.619, -4.585, -0.935], [-4.858, -5.218, 0.935], [-4.858, -7.198, 0.935], [-1.619, -5.218, 0.935], [-8.097, -7.198, 0.935], [-4.858, -10.444, 0.935], [-1.619, -1.973, 0.935], [-8.097, -10.444, 0.935], [-4.858, -1.973, 0.935], [-6.478, -7.831, 1.87], [-6.478, -9.811, 1.87], [-3.239, -7.831, 1.87], [-3.239, -9.811, 1.87], [-3.239, -2.605, 1.87], [-3.239, -4.585, 1.87], [-6.478, -2.605, 1.87], [-6.478, -4.585, 1.87], [-3.239, -5.218, 3.74], [-3.239, -7.198, 3.74], [-6.478, -5.218, 3.74], [-6.478, -7.198, 3.74], [-3.239, -10.444, 3.74], [-6.478, -1.973, 3.74], [-6.478, -10.444, 3.74], [-3.239, -1.973, 3.74], [-4.858, -7.832, 4.679], [-4.86, -9.811, 4.66], [-8.097, -7.835, 4.67], [-8.094, -9.816, 4.665], [-1.62, -2.616, 4.659], [-1.623, -4.593, 4.67], [-4.857, -2.605, 4.681], [-4.858, -4.586, 4.665], [-4.86, -5.238, 6.526], [-4.837, -0.012, 6.528], [-1.622, -0.006, 6.524], [-1.646, -5.235, 6.539], [-1.618, -1.986, 6.525], [-8.089, -7.214, 6.543], [-4.858, -7.22, 6.557], [-4.848, -1.995, 6.565], [-3.231, -9.807, 7.407], [-6.489, -4.616, 7.428], [-6.494, -2.647, 7.456], [-3.209, -2.633, 7.481], [-6.486, -7.869, 7.484], [-3.222, -7.83, 7.485], [-6.467, -9.845, 7.476], [-3.259, -4.61, 7.482], [-6.437, -0.012, 9.245], [-6.473, -5.288, 9.284], [-6.525, -1.991, 9.321], [-3.219, -0.005, 9.373], [-3.331, -5.198, 9.386], [-6.453, -7.264, 9.369], [-3.22, -7.201, 9.372], [-3.141, -2.0, 9.367], [-4.847, -2.491, 10.117], [-8.105, -9.738, 10.154], [-1.624, -4.681, 10.175], [-4.8, -7.974, 10.232], [-4.962, -4.459, 10.186], [-4.79, -9.954, 10.24], [-8.082, -7.728, 10.457], [-1.539, -2.714, 10.478], [-1.209, -0.502, 12.022], [-8.039, -5.228, 12.09], [-5.513, -3.938, 12.115], [-8.334, -9.817, 12.123], [-3.416, -2.175, 12.312], [-3.926, -6.673, 12.303], [-6.031, -8.21, 12.391], [-1.242, -2.946, 13.215], [-8.216, -7.465, 13.311], [-5.497, -1.462, 13.426], [-3.966, -9.015, 13.605], [-3.545, -4.494, 13.626], [-5.96, -5.903, 13.632], [-3.12, 0.023, 13.67], [-5.686, -3.669, 14.957], [-1.035, -0.791, 14.984], [-3.353, -2.242, 15.006], [-7.987, -5.199, 14.996], [-8.422, -9.702, 15.016], [-3.818, -6.726, 15.02], [-6.122, -8.189, 15.055], [-3.11, -0.009, 16.502], [-5.437, -1.485, 16.429], [-1.268, -2.985, 16.386], [-5.901, -5.954, 16.488], [-3.589, -4.468, 16.465], [-8.216, -7.451, 16.388], [-4.04, -8.961, 16.465], [-6.148, -8.191, 17.908], [-8.442, -9.695, 17.904], [-1.024, -0.755, 17.902], [-5.666, -3.713, 17.896], [-3.36, -2.235, 17.9], [-7.978, -5.234, 17.892], [-3.809, -6.722, 17.897], [-3.128, 0.02, 19.34], [-5.436, -1.483, 19.411], [-1.265, -2.992, 19.307], [-5.903, -5.967, 19.389], [-3.576, -4.489, 19.303], [-8.211, -7.464, 19.398], [-4.057, -8.943, 19.317]]}}, {"contact_face": "(110)", "contact_strains_percent": [0.8, -4.2], "area_angstrom2": 67.7, "formula": "O64Pt31Zn99", "electron_barrier_eV": 0.4, "hole_barrier_eV": 2.1, "interface_energy_J_per_m2": 1.52, "k_mesh": [6, 2, 1], "largest_force_eV_per_angstrom": 0.07, "relaxation_settled": true, "thickest_mixed_layer_angstrom": 0.0, "contact_atoms": 66, "contact_atoms_over_3.6_angstrom_from_the_semiconductors": 48, "structure_from_the_learned_potential": {"lattice_angstrom": [[0.0, 5.226, 0.0], [-12.955, 0.0, 0.0], [4.199, 0.934, 37.151]], "species": ["Zn", "Zn", "Zn", "Zn", "Zn", "Pt", "Pt", "Pt", "Pt", "Pt", "Pt", "Pt", "Pt", "Zn", "Zn", "Zn", "Zn", "Zn", "Zn", "O", "Zn", "O", "O", "O", "Zn", "Zn", "Zn", "O", "Zn", "Zn", "O", "O", "Zn", "O", "O", "Zn", "Zn", "O", "O", "O", "Zn", "Zn", "O", "O", "O", "O", "Zn", "Zn", "Zn", "Zn", "Zn", "O", "Zn", "O", "Zn", "O", "Zn", "O", "Zn", "O", "Zn", "O", "Zn", "O", "Zn", "O", "Zn", "O", "Zn", "O", "Zn", "O", "Zn", "O", "Zn", "O", "Zn", "O", "Zn", "O", "Zn", "O", "Zn", "O", "Zn", "O", "Zn", "O", "Zn", "O", "Zn", "O", "Zn", "O", "Zn", "O", "Zn", "O", "Zn", "O", "Zn", "O", "Zn", "O", "Zn", "O", "Zn", "O", "Zn", "O", "Zn", "O", "Zn", "O", "Zn", "Zn", "Zn", "Zn", "O", "O", "O", "O", "Zn", "O", "O", "Zn", "O", "Zn", "Zn", "O", "O", "Zn", "Zn", "Zn", "O", "O", "O", "Zn", "O", "Zn", "Zn", "Zn", "O", "O", "O", "Zn", "Zn", "Zn", "Zn", "Zn", "Zn", "Pt", "Pt", "Pt", "Pt", "Pt", "Pt", "Pt", "Pt", "Zn", "Zn", "Zn", "Zn", "Zn", "Pt", "Pt", "Pt", "Pt", "Pt", "Zn", "Zn", "Zn", "Zn", "Zn", "Pt", "Pt", "Pt", "Pt", "Pt", "Zn", "Zn", "Zn", "Zn", "Zn", "Pt", "Pt", "Pt", "Pt", "Pt", "Zn", "Zn", "Zn", "Zn", "Zn"], "cartesian_positions_angstrom": [[-12.562, 0.49, -14.658], [-7.611, 4.598, -14.441], [-4.882, 1.513, -14.487], [-2.361, 3.67, -14.417], [-10.093, 2.428, -14.348], [-2.284, 1.134, -14.549], [-4.937, 4.064, -14.46], [-12.667, 3.12, -14.414], [-7.537, 2.038, -14.387], [-9.086, 0.364, -12.632], [-0.983, 4.938, -12.654], [-11.576, 1.314, -12.549], [-6.16, 0.452, -12.521], [-3.558, 0.13, -12.538], [-11.278, 3.911, -12.259], [-8.372, 3.001, -12.156], [-1.146, 2.295, -12.163], [-5.406, 2.952, -12.165], [-8.053, 0.083, -10.334], [-1.599, 3.096, -10.366], [-4.934, 5.205, -10.284], [-4.897, 3.176, -10.294], [-8.092, 3.275, -10.264], [-11.322, 3.411, -10.242], [-11.284, 0.193, -10.206], [-1.613, 5.128, -10.226], [-3.246, 2.541, -9.415], [-3.268, 0.546, -9.377], [-12.901, 2.64, -9.356], [-9.733, 2.702, -9.327], [-9.65, 0.724, -9.286], [-0.024, 0.653, -9.303], [-6.51, 2.595, -9.298], [-6.492, 0.622, -9.266], [-3.237, 3.197, -7.549], [-3.247, 5.181, -7.469], [-9.704, 5.256, -7.439], [-0.005, 3.245, -7.485], [-9.716, 3.277, -7.45], [-6.476, 3.232, -7.454], [-12.953, 5.226, -7.434], [-6.486, 5.208, -7.404], [-1.641, 0.614, -6.546], [-4.842, 0.614, -6.535], [-11.337, 0.647, -6.53], [-8.093, 0.644, -6.505], [-1.627, 2.598, -6.558], [-4.839, 2.596, -6.546], [-11.34, 2.629, -6.533], [-8.105, 2.619, -6.521], [-4.856, 0.0, -4.657], [-4.855, 3.243, -4.685], [-1.621, 0.001, -4.665], [-1.621, 3.242, -4.692], [-11.335, 0.009, -4.66], [-11.337, 3.255, -4.669], [-8.098, 0.003, -4.645], [-8.097, 3.253, -4.661], [-6.478, 2.62, -3.74], [-6.478, 0.64, -3.74], [-3.239, 2.62, -3.74], [-3.239, 0.64, -3.74], [0.0, 2.62, -3.74], [0.0, 0.64, -3.74], [-9.716, 2.62, -3.74], [-9.716, 0.64, -3.74], [-3.239, 0.008, -1.87], [-3.239, 3.253, -1.87], [0.0, 0.008, -1.87], [0.0, 3.253, -1.87], [-9.716, 0.008, -1.87], [-9.716, 3.253, -1.87], [-6.478, 0.008, -1.87], [-6.478, 3.253, -1.87], [-4.858, 2.62, -0.935], [-4.858, 0.64, -0.935], [-1.619, 2.62, -0.935], [-1.619, 0.64, -0.935], [-11.336, 2.62, -0.935], [-11.336, 0.64, -0.935], [-8.097, 2.62, -0.935], [-8.097, 0.64, -0.935], [-1.619, 0.008, 0.935], [-1.619, 3.253, 0.935], [-11.336, 0.008, 0.935], [-11.336, 3.253, 0.935], [-8.097, 0.008, 0.935], [-8.097, 3.253, 0.935], [-4.858, 0.008, 0.935], [-4.858, 3.253, 0.935], [-3.239, 2.62, 1.87], [-3.239, 0.64, 1.87], [0.0, 2.62, 1.87], [0.0, 0.64, 1.87], [-9.716, 2.62, 1.87], [-9.716, 0.64, 1.87], [-6.478, 2.62, 1.87], [-6.478, 0.64, 1.87], [0.0, 0.008, 3.74], [0.0, 3.253, 3.74], [-9.716, 0.008, 3.74], [-9.716, 3.253, 3.74], [-6.478, 0.008, 3.74], [-6.478, 3.253, 3.74], [-3.239, 0.008, 3.74], [-3.239, 3.253, 3.74], [-1.62, 2.613, 4.65], [-1.618, 0.635, 4.666], [-11.334, 2.617, 4.665], [-11.332, 0.631, 4.691], [-8.1, 2.619, 4.662], [-8.102, 0.637, 4.683], [-4.856, 2.624, 4.657], [-4.859, 0.646, 4.659], [-1.614, 5.217, 6.526], [-4.86, 5.246, 6.52], [-11.315, 5.215, 6.555], [-8.128, 5.233, 6.551], [-1.609, 3.241, 6.514], [-4.846, 3.265, 6.525], [-8.129, 3.25, 6.536], [-11.326, 3.231, 6.547], [-6.479, 2.64, 7.403], [-6.49, 0.664, 7.436], [-3.233, 0.646, 7.44], [-0.006, 2.579, 7.424], [-12.949, 0.601, 7.478], [-3.225, 2.625, 7.443], [-9.722, 2.598, 7.485], [-9.721, 0.613, 7.566], [-6.505, 3.328, 9.26], [-6.454, 0.084, 9.302], [-3.258, 0.04, 9.305], [-0.001, 5.168, 9.325], [-0.037, 3.19, 9.302], [-3.17, 3.282, 9.305], [-9.724, 3.228, 9.386], [-9.73, 5.228, 9.454], [-4.848, 0.827, 10.16], [-4.86, 2.846, 10.189], [-8.065, 2.604, 10.247], [-11.379, 2.643, 10.284], [-1.619, 0.518, 10.282], [-11.388, 0.629, 10.333], [-8.062, 0.58, 10.353], [-1.593, 2.535, 10.329], [-1.87, 4.85, 12.044], [-4.73, 1.225, 12.128], [-7.492, 5.194, 12.17], [-12.0, 0.727, 12.226], [-9.769, 3.045, 12.476], [-12.414, 3.382, 12.531], [-7.123, 2.626, 12.58], [-4.456, 3.913, 12.586], [-2.369, 2.283, 12.748], [-0.725, 5.166, 14.363], [-5.895, 0.763, 14.381], [-11.062, 1.885, 14.455], [-8.474, 4.111, 14.464], [-3.3, 0.324, 14.33], [-8.508, 1.431, 14.375], [-11.051, 4.553, 14.412], [-0.73, 2.508, 14.582], [-5.79, 3.405, 14.602], [-12.369, 3.545, 16.525], [-9.762, 0.411, 16.495], [-4.515, 4.578, 16.501], [-2.069, 1.314, 16.486], [-7.181, 2.423, 16.516], [-12.395, 0.912, 16.517], [-9.772, 3.017, 16.488], [-4.582, 1.945, 16.415], [-2.021, 3.936, 16.4], [-7.139, 5.068, 16.512], [-11.071, 1.971, 18.56], [-8.45, 4.076, 18.532], [-3.298, 2.916, 18.512], [-0.732, 5.021, 18.585], [-5.879, 0.906, 18.621], [-11.064, 4.59, 18.556], [-8.471, 1.456, 18.581], [-3.317, 0.307, 18.615], [-0.728, 2.412, 18.564], [-5.855, 3.524, 18.512], [-9.768, 0.393, 20.59], [-7.099, 2.568, 20.6], [-2.048, 1.356, 20.635], [-12.352, 3.526, 20.611], [-4.648, 4.46, 20.661], [-9.723, 3.038, 20.59], [-7.142, 5.162, 20.726], [-2.049, 3.956, 20.646], [-12.388, 0.906, 20.636], [-4.614, 1.844, 20.738]]}, "structure_relaxed_in_r2scan": {"lattice_angstrom": [[0.0, 5.226, 0.0], [-12.955, 0.0, 0.0], [4.194, 0.931, 37.145]], "species": ["Zn", "Zn", "Zn", "Zn", "Zn", "Pt", "Pt", "Pt", "Pt", "Pt", "Pt", "Pt", "Pt", "Zn", "Zn", "Zn", "Zn", "Zn", "Zn", "O", "Zn", "O", "O", "O", "Zn", "Zn", "Zn", "O", "Zn", "Zn", "O", "O", "Zn", "O", "O", "Zn", "Zn", "O", "O", "O", "Zn", "Zn", "O", "O", "O", "O", "Zn", "Zn", "Zn", "Zn", "Zn", "O", "Zn", "O", "Zn", "O", "Zn", "O", "Zn", "O", "Zn", "O", "Zn", "O", "Zn", "O", "Zn", "O", "Zn", "O", "Zn", "O", "Zn", "O", "Zn", "O", "Zn", "O", "Zn", "O", "Zn", "O", "Zn", "O", "Zn", "O", "Zn", "O", "Zn", "O", "Zn", "O", "Zn", "O", "Zn", "O", "Zn", "O", "Zn", "O", "Zn", "O", "Zn", "O", "Zn", "O", "Zn", "O", "Zn", "O", "Zn", "O", "Zn", "O", "Zn", "Zn", "Zn", "Zn", "O", "O", "O", "O", "Zn", "O", "O", "Zn", "O", "Zn", "Zn", "O", "O", "Zn", "Zn", "Zn", "O", "O", "O", "Zn", "O", "Zn", "Zn", "Zn", "O", "O", "O", "Zn", "Zn", "Zn", "Zn", "Zn", "Zn", "Pt", "Pt", "Pt", "Pt", "Pt", "Pt", "Pt", "Pt", "Zn", "Zn", "Zn", "Zn", "Zn", "Pt", "Pt", "Pt", "Pt", "Pt", "Zn", "Zn", "Zn", "Zn", "Zn", "Pt", "Pt", "Pt", "Pt", "Pt", "Zn", "Zn", "Zn", "Zn", "Zn", "Pt", "Pt", "Pt", "Pt", "Pt", "Zn", "Zn", "Zn", "Zn", "Zn"], "cartesian_positions_angstrom": [[-12.538, 0.512, -14.666], [-7.593, 4.568, -14.431], [-4.877, 1.519, -14.484], [-2.343, 3.704, -14.419], [-10.092, 2.482, -14.358], [-2.289, 1.175, -14.532], [-4.932, 4.054, -14.464], [-12.662, 3.135, -14.421], [-7.556, 2.01, -14.37], [-9.098, 0.313, -12.629], [-0.958, 4.989, -12.669], [-11.553, 1.34, -12.554], [-6.153, 0.452, -12.533], [-3.563, 0.123, -12.555], [-11.304, 3.911, -12.257], [-8.39, 2.962, -12.156], [-1.119, 2.358, -12.162], [-5.439, 2.947, -12.17], [-8.054, 0.086, -10.344], [-1.602, 3.1, -10.336], [-4.937, 5.233, -10.31], [-4.899, 3.205, -10.286], [-8.096, 3.28, -10.26], [-11.324, 3.437, -10.215], [-11.292, 0.22, -10.231], [-1.597, 5.13, -10.246], [-3.254, 2.544, -9.422], [-3.261, 0.549, -9.388], [-12.9, 2.645, -9.356], [-9.74, 2.704, -9.336], [-9.649, 0.726, -9.285], [-0.027, 0.658, -9.288], [-6.506, 2.596, -9.312], [-6.495, 0.624, -9.266], [-3.24, 3.201, -7.54], [-3.248, 5.184, -7.492], [-9.704, 5.256, -7.454], [-0.007, 3.249, -7.468], [-9.714, 3.28, -7.442], [-6.478, 3.234, -7.45], [-12.953, 5.226, -7.441], [-6.486, 5.207, -7.419], [-1.645, 0.616, -6.544], [-4.841, 0.615, -6.537], [-11.336, 0.65, -6.526], [-8.092, 0.644, -6.503], [-1.63, 2.598, -6.562], [-4.842, 2.595, -6.552], [-11.339, 2.63, -6.537], [-8.105, 2.617, -6.526], [-4.856, -0.001, -4.666], [-4.855, 3.243, -4.682], [-1.621, -0.001, -4.673], [-1.622, 3.242, -4.686], [-11.334, 0.008, -4.667], [-11.337, 3.255, -4.663], [-8.098, 0.001, -4.652], [-8.096, 3.252, -4.657], [-6.478, 2.62, -3.74], [-6.478, 0.64, -3.74], [-3.239, 2.62, -3.74], [-3.239, 0.64, -3.74], [0.0, 2.62, -3.74], [0.0, 0.64, -3.74], [-9.716, 2.62, -3.74], [-9.716, 0.64, -3.74], [-3.239, 0.008, -1.87], [-3.239, 3.253, -1.87], [0.0, 0.008, -1.87], [0.0, 3.253, -1.87], [-9.716, 0.008, -1.87], [-9.716, 3.253, -1.87], [-6.478, 0.008, -1.87], [-6.478, 3.253, -1.87], [-4.858, 2.62, -0.935], [-4.858, 0.64, -0.935], [-1.619, 2.62, -0.935], [-1.619, 0.64, -0.935], [-11.336, 2.62, -0.935], [-11.336, 0.64, -0.935], [-8.097, 2.62, -0.935], [-8.097, 0.64, -0.935], [-1.619, 0.008, 0.935], [-1.619, 3.253, 0.935], [-11.336, 0.008, 0.935], [-11.336, 3.253, 0.935], [-8.097, 0.008, 0.935], [-8.097, 3.253, 0.935], [-4.858, 0.008, 0.935], [-4.858, 3.253, 0.935], [-3.239, 2.62, 1.87], [-3.239, 0.64, 1.87], [0.0, 2.62, 1.87], [0.0, 0.64, 1.87], [-9.716, 2.62, 1.87], [-9.716, 0.64, 1.87], [-6.478, 2.62, 1.87], [-6.478, 0.64, 1.87], [0.0, 0.008, 3.74], [0.0, 3.253, 3.74], [-9.716, 0.008, 3.74], [-9.716, 3.253, 3.74], [-6.478, 0.008, 3.74], [-6.478, 3.253, 3.74], [-3.239, 0.008, 3.74], [-3.239, 3.253, 3.74], [-1.62, 2.611, 4.656], [-1.617, 0.635, 4.66], [-11.334, 2.615, 4.674], [-11.332, 0.631, 4.687], [-8.1, 2.617, 4.67], [-8.102, 0.636, 4.679], [-4.856, 2.621, 4.662], [-4.859, 0.645, 4.654], [-1.613, 5.215, 6.527], [-4.862, 5.244, 6.524], [-11.314, 5.214, 6.559], [-8.128, 5.231, 6.556], [-1.609, 3.241, 6.512], [-4.85, 3.266, 6.521], [-8.132, 3.251, 6.536], [-11.325, 3.232, 6.549], [-6.481, 2.637, 7.418], [-6.49, 0.663, 7.43], [-3.233, 0.648, 7.428], [-0.006, 2.578, 7.44], [-12.95, 0.604, 7.467], [-3.228, 2.624, 7.451], [-9.722, 2.599, 7.504], [-9.721, 0.616, 7.556], [-6.509, 3.324, 9.257], [-6.456, 0.08, 9.309], [-3.261, 0.041, 9.304], [0.0, 5.171, 9.327], [-0.042, 3.192, 9.302], [-3.182, 3.282, 9.298], [-9.723, 3.228, 9.392], [-9.735, 5.227, 9.461], [-4.848, 0.834, 10.146], [-4.867, 2.858, 10.219], [-8.06, 2.604, 10.275], [-11.385, 2.669, 10.311], [-1.624, 0.531, 10.266], [-11.392, 0.656, 10.313], [-8.066, 0.581, 10.334], [-1.611, 2.541, 10.332], [-1.859, 4.865, 12.046], [-4.718, 1.182, 12.123], [-7.464, 5.235, 12.175], [-11.995, 0.71, 12.227], [-9.771, 3.036, 12.5], [-12.431, 3.377, 12.547], [-7.089, 2.654, 12.597], [-4.446, 3.884, 12.588], [-2.352, 2.274, 12.754], [-0.717, 5.197, 14.346], [-5.888, 0.75, 14.368], [-11.082, 1.873, 14.448], [-8.464, 4.134, 14.453], [-3.298, 0.346, 14.336], [-8.503, 1.45, 14.378], [-11.046, 4.549, 14.417], [-0.743, 2.533, 14.602], [-5.762, 3.403, 14.622], [-12.37, 3.551, 16.536], [-9.759, 0.42, 16.488], [-4.502, 4.578, 16.51], [-2.056, 1.314, 16.5], [-7.18, 2.423, 16.514], [-12.394, 0.91, 16.518], [-9.772, 3.024, 16.462], [-4.569, 1.937, 16.403], [-2.018, 3.946, 16.396], [-7.123, 5.071, 16.502], [-11.065, 1.974, 18.553], [-8.452, 4.093, 18.513], [-3.29, 2.906, 18.511], [-0.731, 5.016, 18.602], [-5.872, 0.911, 18.618], [-11.059, 4.594, 18.554], [-8.465, 1.471, 18.572], [-3.314, 0.298, 18.624], [-0.721, 2.407, 18.574], [-5.846, 3.527, 18.503], [-9.756, 0.406, 20.576], [-7.101, 2.577, 20.58], [-2.047, 1.353, 20.642], [-12.344, 3.534, 20.609], [-4.65, 4.454, 20.658], [-9.721, 3.049, 20.591], [-7.132, 5.166, 20.72], [-2.058, 3.945, 20.658], [-12.375, 0.914, 20.648], [-4.621, 1.836, 20.754]]}}, {"contact_face": "(101)", "contact_strains_percent": [3.8, -4.7], "area_angstrom2": 50.8, "formula": "O51Pt17Zn73", "electron_barrier_eV": 0.05, "hole_barrier_eV": 2.45, "interface_energy_J_per_m2": 1.5, "rough_electron_barriers_at_the_semiconductors_upper_and_lower_faces_from_the_field_in_its_middle_eV": [0.25, -0.15], "k_mesh": [6, 4, 1], "largest_force_eV_per_angstrom": 0.067, "relaxation_settled": true, "thickest_mixed_layer_angstrom": 0.0, "contact_atoms": 39, "contact_atoms_over_3.6_angstrom_from_the_semiconductors": 23, "structure_from_the_learned_potential": {"lattice_angstrom": [[0.0, 5.226, 0.0], [-9.716, 0.0, 0.0], [-3.795, -2.571, 35.711]], "species": ["Zn", "Zn", "Zn", "Zn", "Pt", "Pt", "Pt", "Pt", "Zn", "Zn", "Zn", "Zn", "Zn", "Zn", "O", "O", "O", "O", "O", "O", "Zn", "Zn", "Zn", "Zn", "Zn", "Zn", "O", "O", "O", "O", "O", "O", "Zn", "Zn", "Zn", "O", "O", "O", "Zn", "Zn", "Zn", "Zn", "O", "Zn", "O", "Zn", "O", "Zn", "O", "Zn", "O", "Zn", "O", "Zn", "O", "Zn", "O", "Zn", "O", "Zn", "O", "Zn", "O", "Zn", "O", "Zn", "O", "Zn", "O", "Zn", "O", "Zn", "O", "Zn", "O", "Zn", "O", "Zn", "O", "Zn", "O", "Zn", "O", "Zn", "O", "Zn", "O", "Zn", "O", "Zn", "Zn", "Zn", "O", "O", "O", "Zn", "O", "O", "O", "Zn", "Zn", "O", "Zn", "Zn", "Zn", "O", "O", "Zn", "O", "O", "O", "Zn", "Zn", "Zn", "Zn", "Zn", "Pt", "Pt", "Pt", "Pt", "Pt", "Zn", "Zn", "Zn", "Zn", "Zn", "Zn", "Zn", "Zn", "Pt", "Pt", "Pt", "Pt", "Zn", "Zn", "Zn", "Zn", "Pt", "Pt", "Pt", "Pt"], "cartesian_positions_angstrom": [[-6.267, 0.273, -15.261], [-3.719, 0.983, -15.212], [-1.277, 2.402, -15.063], [-8.62, 3.995, -15.049], [-8.63, 1.41, -14.863], [-1.291, 4.999, -14.851], [-6.349, 2.938, -14.366], [-3.531, 3.406, -14.347], [-9.711, 0.418, -12.807], [-3.096, 0.162, -12.874], [-6.416, 5.024, -12.854], [-7.774, 2.492, -12.3], [-4.864, 2.602, -12.29], [-2.039, 2.862, -12.242], [-4.822, 0.616, -12.01], [-7.992, 0.536, -11.914], [-1.613, 0.95, -11.856], [-8.078, 3.144, -10.437], [-1.655, 3.338, -10.357], [-4.868, 3.202, -10.382], [-4.846, 5.181, -10.162], [-8.083, 5.106, -10.089], [-1.625, 0.06, -10.096], [-0.014, 2.605, -9.446], [-6.474, 2.552, -9.379], [-3.255, 2.629, -9.36], [-6.46, 0.583, -9.263], [-9.683, 0.635, -9.268], [-3.266, 0.659, -9.251], [-9.715, 3.226, -7.559], [-6.482, 3.212, -7.525], [-3.243, 3.244, -7.499], [-9.714, 5.204, -7.402], [-6.472, 5.192, -7.391], [-3.244, 5.221, -7.39], [-1.614, 0.637, -6.519], [-8.095, 0.623, -6.515], [-4.863, 0.632, -6.504], [-8.109, 2.601, -6.565], [-1.608, 2.616, -6.562], [-4.864, 2.607, -6.546], [-4.859, -0.004, -4.636], [-4.859, 3.243, -4.687], [-1.619, -0.0, -4.645], [-1.617, 3.244, -4.697], [-8.097, -0.006, -4.642], [-8.098, 3.238, -4.701], [-6.478, 2.62, -3.74], [-6.478, 0.64, -3.74], [-3.239, 2.62, -3.74], [-3.239, 0.64, -3.74], [0.0, 2.62, -3.74], [0.0, 0.64, -3.74], [-3.239, 0.008, -1.87], [-3.239, 3.253, -1.87], [0.0, 0.008, -1.87], [0.0, 3.253, -1.87], [-6.478, 0.008, -1.87], [-6.478, 3.253, -1.87], [-4.858, 2.62, -0.935], [-4.858, 0.64, -0.935], [-1.619, 2.62, -0.935], [-1.619, 0.64, -0.935], [-8.097, 2.62, -0.935], [-8.097, 0.64, -0.935], [-1.619, 0.008, 0.935], [-1.619, 3.253, 0.935], [-8.097, 0.008, 0.935], [-8.097, 3.253, 0.935], [-4.858, 0.008, 0.935], [-4.858, 3.253, 0.935], [-3.239, 2.62, 1.87], [-3.239, 0.64, 1.87], [0.0, 2.62, 1.87], [0.0, 0.64, 1.87], [-6.478, 2.62, 1.87], [-6.478, 0.64, 1.87], [0.0, 0.008, 3.74], [0.0, 3.253, 3.74], [-6.478, 0.008, 3.74], [-6.478, 3.253, 3.74], [-3.239, 0.008, 3.74], [-3.239, 3.253, 3.74], [-1.613, 2.617, 4.649], [-1.616, 0.641, 4.661], [-8.093, 2.629, 4.688], [-8.098, 0.643, 4.683], [-4.867, 2.619, 4.654], [-4.862, 0.643, 4.657], [-4.897, 5.218, 6.5], [-1.598, 5.221, 6.509], [-8.101, 5.224, 6.532], [-1.571, 3.242, 6.53], [-4.916, 3.242, 6.536], [-8.073, 3.241, 6.59], [-3.244, 2.599, 7.333], [-3.251, 0.631, 7.368], [-9.713, 0.628, 7.488], [-6.49, 0.626, 7.491], [-9.695, 2.61, 7.496], [-6.472, 2.611, 7.567], [-3.255, 3.257, 9.163], [-3.279, 5.22, 9.204], [-6.479, 5.176, 9.308], [-0.032, 5.218, 9.334], [-9.662, 3.233, 9.42], [-6.469, 3.186, 9.518], [-1.656, 2.683, 10.176], [-1.667, 0.691, 10.139], [-4.875, 0.627, 10.212], [-8.109, 0.606, 10.283], [-4.716, 2.607, 10.395], [-8.114, 2.571, 10.477], [-7.968, 4.887, 11.908], [-4.831, 4.849, 11.898], [-2.248, 0.405, 11.97], [-2.957, 3.154, 12.296], [-8.733, 3.202, 13.582], [-6.436, 4.802, 13.876], [-4.046, 1.013, 13.923], [-1.354, 1.743, 13.962], [-6.419, 2.145, 14.103], [-1.4, 4.353, 14.141], [-8.792, 0.657, 14.178], [-4.154, 3.617, 14.392], [-7.591, 3.927, 16.052], [-5.16, 5.314, 16.167], [-0.234, 2.656, 16.074], [-2.719, 1.318, 16.139], [-7.584, 1.31, 16.435], [-5.188, 2.667, 16.493], [-0.286, 5.263, 16.403], [-2.682, 3.929, 16.464], [-6.416, 1.918, 18.697], [-3.916, 3.284, 18.675], [-8.778, 0.694, 18.9], [-1.441, 4.67, 18.679], [-6.361, 4.58, 18.373], [-3.92, 0.681, 18.401], [-8.781, 3.314, 18.292], [-1.476, 1.998, 18.343]]}, "structure_relaxed_in_r2scan": {"lattice_angstrom": [[0.0, 5.226, 0.0], [-9.716, 0.0, 0.0], [-3.793, -2.626, 35.668]], "species": ["Zn", "Zn", "Zn", "Zn", "Pt", "Pt", "Pt", "Pt", "Zn", "Zn", "Zn", "Zn", "Zn", "Zn", "O", "O", "O", "O", "O", "O", "Zn", "Zn", "Zn", "Zn", "Zn", "Zn", "O", "O", "O", "O", "O", "O", "Zn", "Zn", "Zn", "O", "O", "O", "Zn", "Zn", "Zn", "Zn", "O", "Zn", "O", "Zn", "O", "Zn", "O", "Zn", "O", "Zn", "O", "Zn", "O", "Zn", "O", "Zn", "O", "Zn", "O", "Zn", "O", "Zn", "O", "Zn", "O", "Zn", "O", "Zn", "O", "Zn", "O", "Zn", "O", "Zn", "O", "Zn", "O", "Zn", "O", "Zn", "O", "Zn", "O", "Zn", "O", "Zn", "O", "Zn", "Zn", "Zn", "O", "O", "O", "Zn", "O", "O", "O", "Zn", "Zn", "O", "Zn", "Zn", "Zn", "O", "O", "Zn", "O", "O", "O", "Zn", "Zn", "Zn", "Zn", "Zn", "Pt", "Pt", "Pt", "Pt", "Pt", "Zn", "Zn", "Zn", "Zn", "Zn", "Zn", "Zn", "Zn", "Pt", "Pt", "Pt", "Pt", "Zn", "Zn", "Zn", "Zn", "Pt", "Pt", "Pt", "Pt"], "cartesian_positions_angstrom": [[-6.261, 0.329, -15.245], [-3.703, 0.973, -15.21], [-1.276, 2.389, -15.044], [-8.614, 4.055, -15.02], [-8.625, 1.467, -14.847], [-1.292, 4.991, -14.845], [-6.344, 2.991, -14.379], [-3.514, 3.397, -14.345], [-9.706, 0.449, -12.833], [-3.082, 0.173, -12.895], [-6.405, 5.034, -12.848], [-7.773, 2.493, -12.339], [-4.865, 2.601, -12.319], [-2.072, 2.847, -12.26], [-4.802, 0.624, -12.002], [-7.988, 0.548, -11.907], [-1.599, 0.956, -11.844], [-8.085, 3.15, -10.445], [-1.661, 3.336, -10.361], [-4.878, 3.2, -10.378], [-4.844, 5.181, -10.177], [-8.085, 5.111, -10.104], [-1.626, 0.058, -10.113], [-0.019, 2.6, -9.472], [-6.484, 2.551, -9.4], [-3.26, 2.628, -9.377], [-6.459, 0.584, -9.257], [-9.685, 0.635, -9.258], [-3.266, 0.659, -9.242], [-9.718, 3.225, -7.558], [-6.486, 3.211, -7.523], [-3.246, 3.242, -7.495], [-9.715, 5.203, -7.413], [-6.472, 5.191, -7.404], [-3.245, 5.219, -7.401], [-1.615, 0.634, -6.512], [-8.095, 0.621, -6.509], [-4.864, 0.629, -6.498], [-8.112, 2.598, -6.575], [-1.61, 2.613, -6.572], [-4.868, 2.604, -6.556], [-4.858, -0.006, -4.643], [-4.859, 3.242, -4.683], [-1.619, -0.002, -4.652], [-1.618, 3.243, -4.692], [-8.097, -0.007, -4.649], [-8.099, 3.238, -4.696], [-6.478, 2.62, -3.74], [-6.478, 0.64, -3.74], [-3.239, 2.62, -3.74], [-3.239, 0.64, -3.74], [0.0, 2.62, -3.74], [0.0, 0.64, -3.74], [-3.239, 0.008, -1.87], [-3.239, 3.253, -1.87], [0.0, 0.008, -1.87], [0.0, 3.253, -1.87], [-6.478, 0.008, -1.87], [-6.478, 3.253, -1.87], [-4.858, 2.62, -0.935], [-4.858, 0.64, -0.935], [-1.619, 2.62, -0.935], [-1.619, 0.64, -0.935], [-8.097, 2.62, -0.935], [-8.097, 0.64, -0.935], [-1.619, 0.008, 0.935], [-1.619, 3.253, 0.935], [-8.097, 0.008, 0.935], [-8.097, 3.253, 0.935], [-4.858, 0.008, 0.935], [-4.858, 3.253, 0.935], [-3.239, 2.62, 1.87], [-3.239, 0.64, 1.87], [0.0, 2.62, 1.87], [0.0, 0.64, 1.87], [-6.478, 2.62, 1.87], [-6.478, 0.64, 1.87], [0.0, 0.008, 3.74], [0.0, 3.253, 3.74], [-6.478, 0.008, 3.74], [-6.478, 3.253, 3.74], [-3.239, 0.008, 3.74], [-3.239, 3.253, 3.74], [-1.611, 2.614, 4.663], [-1.616, 0.638, 4.656], [-8.092, 2.629, 4.708], [-8.097, 0.641, 4.679], [-4.87, 2.617, 4.671], [-4.863, 0.64, 4.652], [-4.9, 5.217, 6.513], [-1.598, 5.221, 6.523], [-8.1, 5.226, 6.546], [-1.567, 3.243, 6.526], [-4.931, 3.241, 6.535], [-8.072, 3.242, 6.593], [-3.25, 2.6, 7.341], [-3.254, 0.635, 7.36], [-9.714, 0.634, 7.484], [-6.49, 0.635, 7.491], [-9.693, 2.616, 7.529], [-6.478, 2.62, 7.619], [-3.264, 3.276, 9.143], [-3.287, 5.234, 9.221], [-6.478, 5.198, 9.33], [-0.035, 5.232, 9.354], [-9.666, 3.249, 9.428], [-6.48, 3.209, 9.547], [-1.673, 2.714, 10.185], [-1.674, 0.718, 10.133], [-4.876, 0.661, 10.219], [-8.112, 0.646, 10.278], [-4.702, 2.633, 10.42], [-8.14, 2.599, 10.578], [-7.972, 4.895, 11.891], [-4.784, 4.848, 11.915], [-2.235, 0.374, 11.983], [-2.938, 3.111, 12.319], [-8.718, 3.188, 13.524], [-6.45, 4.814, 13.858], [-4.068, 1.048, 13.929], [-1.34, 1.718, 13.947], [-6.408, 2.157, 14.079], [-1.386, 4.327, 14.129], [-8.784, 0.651, 14.134], [-4.161, 3.667, 14.378], [-7.596, 3.929, 16.03], [-5.168, 5.33, 16.159], [-0.227, 2.641, 16.057], [-2.703, 1.3, 16.128], [-7.587, 1.325, 16.391], [-5.177, 2.686, 16.469], [-0.268, 5.248, 16.354], [-2.67, 3.91, 16.45], [-6.416, 1.918, 18.648], [-3.914, 3.275, 18.655], [-8.768, 0.697, 18.872], [-1.428, 4.67, 18.639], [-6.381, 4.592, 18.351], [-3.92, 0.671, 18.386], [-8.793, 3.324, 18.267], [-1.466, 1.985, 18.335]]}}], "notes_on_the_results": {"notes": ["at electron barriers under 0.37 eV the Fermi level is inside r²SCAN's own conduction band, whose electrons may hold the barrier up", "the search could add or remove atoms at the chemical potentials given, as if from a reservoir, and the interface energy includes what that gained; had the two crystals been their only source, with pure elements left over, the same cells would give 1.90 J/m², or less if those elements reacted in turn"]}, "run_times": ["structure search with the learned potential PET-MAD, 3 runs (141 to 194 atoms): 633 to 731 s each on 16 vCPUs (AMD EPYC, Intel Xeon).", "r²SCAN relaxation in our DFT code, 3 runs (141 to 194 atoms): 116 to 281 s each on 16 vCPUs (AMD EPYC, Intel Xeon).", "r²SCAN single point in our DFT code (191 atoms): 1,646 s on 16 vCPUs (Intel Xeon).", "r²SCAN single point in our DFT code, 2 runs (141 to 194 atoms): 155 to 182 s each on 16 vCPUs (AMD EPYC)."]}